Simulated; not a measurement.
{"formula": "SrCu5In", "space_group": "I-4m2", "property": "electric field gradients and quadrupole couplings", "method": {"name": "r²SCAN", "program": "dft", "known_error": "In our tests on 74 crystals, 83 quadrupole couplings of various elements lay typically 10% from the measured ones, and within 25% four times in five, though small ones can be far off."}, "notes": ["The gradients are for atoms at rest. Vzz is the tensor's principal value of largest size. A coupling is the size of eQVzz/h, for the isotope's tabulated quadrupole moment Q (Stone, IAEA, INDC(NDS)-0833, 2021). A site's number counts its element's sites in the structure's order.", "Spin–orbit coupling is left out, which can move the gradients at and beside In. In our tests it moved some heavy elements' by next to nothing, and Bi's in Bi₂Se₃ by over half."], "caution": "Some of these results are doubtful; see the notes after them.", "values": {"sites": {"Sr": {"Vzz_1e21_V_per_m2": -3.43, "asymmetry": 0.0, "isotope": "87Sr", "quadrupole_coupling_size_MHz": 25.3, "highest_NQR_line_MHz": 4.21}, "Cu1": {"Vzz_1e21_V_per_m2": 0.76, "asymmetry": 0.0, "Vzz_axis": "along c (towards a neighbouring In)", "isotope": "63Cu", "quadrupole_coupling_size_MHz": 4.05, "highest_NQR_line_MHz": 2.03}, "Cu2": {"Vzz_1e21_V_per_m2": -2.57, "asymmetry": 0.42, "Vzz_axis": "at 45° to its shortest bond (to Cu)", "isotope": "63Cu", "quadrupole_coupling_size_MHz": 13.7, "highest_NQR_line_MHz": 7.03}, "In": {"Vzz_1e21_V_per_m2": -1.7, "asymmetry": 0.0, "isotope": "115In", "quadrupole_coupling_size_MHz": 31.8, "highest_NQR_line_MHz": 5.3}}}, "structure": {"cell": {"a": 6.629, "c": 5.213}, "sites": [["Sr", "2a", 0, 0, 0], ["Cu", "2c", 0, 0.5, 0.25], ["Cu", "8g", 0.3153, 0.3153, 0], ["In", "2d", 0, 0.5, 0.75]], "relaxed_in": "r²SCAN", "starting_structure": "a guess, made by putting other elements into another crystal's structure, and relaxing or resizing it with learned potentials"}, "ground_state": {"method": "r²SCAN", "program": "dft", "energy_above_hull_meV_per_atom": 137, "magnetic_order": "none"}, "notes_on_the_results": {"notes": ["At Cu1, a coarser mesh of k-points changes the gradient by 7%.", "By Löwdin's projections, Cu1's d orbitals hold 9.78 electrons, and dxy + dx²−y² − (dxz + dyz)/2 − dz² is +0.03, with z along the axis of Vzz; Cu2's d orbitals hold 9.78 electrons, and dxy + dx²−y² − (dxz + dyz)/2 − dz² is +0.02, with z along the axis of Vzz. These counts move charge from anions to cations, so they compare only between sites with like neighbours, and to about 0.03 electron. A positive imbalance makes Vzz more positive, but uneven p orbitals, which aren't counted, often outweigh it.", "At Sr and In, a coarser mesh of k-points may change the gradient by up to a quarter, or by 0.04 × 10²¹ V/m² where it is small."]}, "run_times": {"this_property": ["r²SCAN single point with electric field gradients (7 atoms, 16×16×16 k-mesh): 64 s on 16 vCPUs (Intel Xeon).", "r²SCAN single point with electric field gradients (7 atoms, 12×12×12 k-mesh): 60 s on 4 vCPUs (Intel Xeon).", "r²SCAN single point (7 atoms, 768 k-points): 47 s on 4 vCPUs (Intel Xeon).", "Together these used 24 vCPU-minutes."]}}